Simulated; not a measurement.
{"formula": "YOCl", "space_group": "P4/nmm", "property": "band gap", "method": {"name": "HSE06, without phonons or spin–orbit coupling, but for the values that name the coupling", "program": "dft"}, "notes": ["The remaining notes are on the crystal's structure and ground state.", "A real form can lie above another if it is made at high pressure or temperature. DFT can also misrank two forms, as r²SCAN puts rutile above anatase, and hcp Co above bcc."], "values": {"band_gap_eV": 6.49, "gap_type": "direct", "valence_top_at": "Γ", "conduction_bottom_at": "Γ", "least_direct_gap_eV": 6.49, "band_gap_with_spin_orbit_eV": 6.45}, "structure": {"origin_choice": 2, "cell": {"a": 3.888, "c": 6.717}, "sites": [["Y", "2c", 0.25, 0.25, 0.166], ["O", "2a", 0.75, 0.25, 0], ["Cl", "2c", 0.25, 0.25, 0.6305]], "relaxed_in": "r²SCAN", "starting_structure": "a measured one from the Crystallography Open Database"}, "ground_state": {"method": "r²SCAN", "program": "dft", "energy_above_hull_meV_per_atom": 17, "band_gap_eV": 5.61, "magnetic_order": "none"}, "notes_on_the_results": {"notes": ["The gap with spin–orbit coupling is HSE06's, less the 0.04 eV that the coupling takes from the gap in r²SCAN on this structure.", "The remaining notes are on the crystal's structure and ground state.", "The crystal lies 17 meV per atom above another structure of this formula, one from the Materials Project in space group R-3m."], "on_the_method": {"known_error": "In our tests on 19 crystals other than halides to which it gave over 6 eV, HSE06 missed the measured gap, mostly an edge of absorption, by 0.65 eV on average, and was usually too narrow."}}, "run_times": {"this_property": ["HSE06 single point with band energies (6 atoms, 75 k-points, bands at 7 k-points): 10 s on 16 vCPUs (AMD EPYC).", "r²SCAN+SOC single point with band energies (6 atoms, 100 k-points, with a search for the band edges over many further k-points): 8 s on 16 vCPUs (AMD EPYC).", "Together these used 4.8 vCPU-minutes.", "Of these, the runs added for a study of the band edges with spin–orbit coupling (methods run: r²SCAN+SOC) used 2.1 vCPU-minutes.", "A calculation may also rest on runs that weren't added for it."]}}